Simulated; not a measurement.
{"molecule": "GaMe(OtBu)", "what": "The cross section and rate for the ionisation of (tert-butoxo)(methyl)gallium by electrons, with its polarisability, in the gas", "formula": "C5H12GaO", "ligands": {"Me": "methyl", "OtBu": "tert-butoxo"}, "about": "Each species is calculated as one molecule in vacuum, in its lowest form found. Molecules are chosen to fill series, and some have never been made.", "series": ["The ions of MMe(OtBu), in the gas", "The ions of Ga(OtBu)X, in the gas", "The ions of GaMeX, in the gas"], "method": {"structure": "The lowest form found of the neutral, a doublet, from starts that the learned potential OrbMol-v2 proposed. It was relaxed in ωB97X-D3(BJ), in PySCF.", "cross_section": "The binary-encounter-Bethe (BEB) model of Kim and Rudd (Phys. Rev. A 50, 3954), a formula with no fitted constant, on the binding and kinetic energies of Hartree–Fock orbitals from PySCF 2.15.1. Those are in def2-TZVP. The level with the largest share (99%) of the orbital that ωB97X-D3(BJ)'s ion lacks is moved to ωB97M-V's vertical ionisation energy, as is any that lies above that, and the others keep Hartree–Fock's energies, which are often too deep. The rates depend strongly on those levels, so they're rougher than the peak. It's the total over all the ions that a collision gives, but leaves out excitation followed by autoionisation. Orbitals of like energies are listed together. Atoms beyond Ne have that basis uncontracted, and SBKJC core potentials, after Huo and Kim (Chem. Phys. Lett. 319, 576). Ionisation from those cores is left out.", "on_G₀W₀'s_levels": "The same sum, on ωB97X-D3(BJ)'s orbitals in that basis, with their binding energies from PySCF's G₀W₀ (density-fitted, by analytic continuation), and with no level moved. Each estimates a band of the photoelectron spectrum, without spin–orbit coupling, though beyond about 20 eV a real band often breaks up into satellites. Levels that DFT puts deeper than 40 eV only keep DFT's energies, and are marked so. A level's make-up is Löwdin's, in the free atoms' orbitals. Each spin has levels of its own, which only roughly stand for the ion's multiplets.", "dipole_and_polarisability": "ωB97M-V without its VV10 term, in PySCF, with all electrons in x2c-TZVPPall and diffuse functions. The polarisability is the electronic part alone, from the dipole in small static fields."}, "checks_against_measurements": ["On 13 measured peak cross sections of main-group molecules (etchants, CO2 and halides of Si, Ga, Ge and Sn), BEB on Hartree–Fock's levels is off by a mean of 1.54 Å² (20.6%), and it misses the limits that were set beforehand (20% in values, 50% in their differences, and 85% of those with the right sign). Its mean signed error is -9.8%, and its largest is 3.71 Å². Its differences between related molecules are 38% off, and 10 of the 11 that are clearly not zero have the right sign. On those 13, BEB on G₀W₀'s levels is off by 22.7%, and misses the limits too. On 7 more (alcohols, oxides of nitrogen and C2H2), which are too few to judge, the two are off by 12.5% and 20.6%, or 16.1% and 19.5% with a rough value for SiMe4.", "The rates, and the cross sections away from the peak, aren't checked.", "On 240 measured photoelectron bands up to 20 eV, of 50 small closed-shell molecules with no metal (matched in order), G₀W₀ is off by a mean of 0.24 eV (1.6%) and at most 1.0 eV, which passes the limit of 3% that was set beforehand. On 58 measured first bands of closed shells, many with heavy atoms, G₀W₀ is off by a mean of 0.15 eV (1.3%) and at most 0.5 eV, which passes the limit of 3% that was set beforehand. Radicals' aren't checked.", "On 16 measured polarisabilities (of hydrides, halides, three metallocenes and OsO4), ωB97M-V is off by a mean of 0.31 Å³ (3.6%), which passes the limit of 6% that was set beforehand, as do its trends. It had no case like this one, so this counts as unchecked."], "vertical_ionisation_energy_eV": {"ωB97M-V": 7.34, "PBE0-D3(BJ)": 7.28, "r²SCAN-D4": 7.28, "B2GP-PLYP-D3(BJ)": 7.23, "CCSD(T)": 7.28}, "Hartree–Fock_orbitals_[binding_eV,kinetic_eV,electrons]": [[8.1, 29.7, 1, "moved to the ionisation energy"], [10.8, 43.6, 1], [11.2, 52.3, 2], [11.6, 45.7, 1], [11.9, 40.7, 1], [12.8, 38.5, 1], [13.3, 37.8, 4], [13.8, 28.4, 2], [14.1, 34.2, 1], [14.4, 30.2, 1], [14.9, 26.9, 6], [15.1, 30.1, 2], [16.6, 30.4, 4], [17.2, 35.6, 2], [20.3, 43.9, 2], [25.0, 35.4, 3], [25.3, 35.9, 3], [28.3, 52.2, 2], [31.6, 345.2, 10], [35.6, 81.1, 2], [122.8, 166.7, 6], [178.8, 88.6, 2], [305.4, 435.9, 10], [558.2, 794.4, 2]], "BEB_cross_section_Å²": {"8 eV": 0.0954, "10 eV": 0.39, "12 eV": 0.771, "15 eV": 2.07, "20 eV": 5.94, "30 eV": 11.7, "50 eV": 16.6, "70 eV": 17.9, "100 eV": 17.6, "200 eV": 14.2, "500 eV": 8.6, "1000 eV": 5.31}, "its_peak": {"eV": 78, "Å²": 17.9}, "BEB_rate_coefficient_for_Maxwellian_electrons_m³_per_s": {"kT = 2 eV": {"value": 5.5e-16, "with_the_methods'_highest_and_lowest_ionisation_energies": [5.5e-16, 5.8e-16]}, "kT = 3 eV": {"value": 3.6e-15, "with_the_methods'_highest_and_lowest_ionisation_energies": [3.6e-15, 3.7e-15]}, "kT = 5 eV": {"value": 2.2e-14, "with_the_methods'_highest_and_lowest_ionisation_energies": [2.2e-14, 2.2e-14]}, "kT = 10 eV": {"value": 1.2e-13, "with_the_methods'_highest_and_lowest_ionisation_energies": [1.2e-13, 1.2e-13]}}, "on_G₀W₀'s_levels": {"G₀W₀_levels_[binding_eV,kinetic_eV,electrons,make-up]": [[7.5, 34.6, 1, "32% Ga 4p, 29% Ga 4s"], [9.9, 55.0, 3, "58% O 2p, 27% C 2p"], [10.5, 50.1, 1, "42% C 2p, 39% O 2p"], [11.3, 42.4, 1, "46% C 2p"], [11.9, 44.0, 1, "46% C 2p, 21% O 2p"], [12.3, 37.0, 4, "55% C 2p, 28% H 1s"], [13.1, 29.1, 2, "57% C 2p, 42% H 1s"], [13.5, 31.1, 2, "53% C 2p, 28% H 1s"], [14.1, 28.3, 8, "56% C 2p, 34% H 1s"], [15.3, 30.0, 4, "62% C 2p, 23% H 1s"], [15.8, 36.4, 2, "50% C 2p"], [18.2, 48.0, 2, "24% C 2p, 22% C 2s"], [22.0, 47.4, 2, "48% C 2s, 36% H 1s"], [22.3, 36.7, 4, "47% C 2s, 32% H 1s"], [24.5, 180.2, 2, "42% Ga 3d, 26% C 2s"], [25.7, 212.1, 2, "56% Ga 3d, 24% C 2s"], [25.8, 347.0, 8, "98% Ga 3d"], [29.8, 71.8, 2, "58% O 2s"], [104.8, 165.6, 6, "100% Ga 3p", "DFT's"], [155.7, 87.9, 2, "99% Ga 3s", "DFT's"], [279.5, 435.5, 10, "99% C 1s", "DFT's"], [522.1, 793.8, 2, "100% O 1s", "DFT's"]], "BEB_cross_section_Å²": {"8 eV": 0.0664, "10 eV": 0.341, "12 eV": 0.965, "15 eV": 2.89, "20 eV": 7.41, "30 eV": 13.8, "50 eV": 19.0, "70 eV": 20.1, "100 eV": 19.7, "200 eV": 15.9, "500 eV": 9.57, "1000 eV": 5.91}, "its_peak": {"eV": 75, "Å²": 20.2}, "BEB_rate_coefficient_for_Maxwellian_electrons_m³_per_s": {"kT = 2 eV": 6.3e-16, "kT = 3 eV": 4.4e-15, "kT = 5 eV": 2.7e-14, "kT = 10 eV": 1.4e-13}, "agreement": "Its first level, at 7.46 eV, is 2% above ωB97M-V's vertical ionisation energy. Its peak is 12% above that on Hartree–Fock's levels, and its rate at kT = 3 eV is 23% above theirs."}, "in_ωB97M-V": {"dipole_moment_D": 0.82, "mean_polarisability_Å³": 15.7}, "atoms_in_ωB97X-D3(BJ)_Å": "Ga 0.000 0.000 0.000; C -0.239 1.674 -1.056; H 0.237 2.499 -0.506; H 0.229 1.567 -2.046; H -1.309 1.887 -1.198; C 2.083 0.106 3.578; C 1.302 -0.663 2.508; C 0.043 -1.290 3.117; C 2.187 -1.745 1.880; O 0.932 0.290 1.516; H 1.453 0.900 4.007; H 2.410 -0.563 4.390; H 2.971 0.578 3.130; H -0.610 -0.503 3.527; H 0.295 -1.993 3.927; H -0.520 -1.844 2.347; H 2.536 -2.468 2.635; H 1.627 -2.301 1.109; H 3.068 -1.284 1.405", "run_times": ["ωB97X-D3(BJ) relaxations of a neutral species, with its vibrations, and its single points in four functionals and with spin–orbit coupling, and its ions at that structure, its Hartree–Fock orbitals and its dipole in small fields, in PySCF (19 atoms): 1,354 s on 8 vCPUs (AMD EPYC).", "ωB97X-D3(BJ) single points of a neutral and its cation, with the neutral's Hartree–Fock orbitals and G0W0 levels, in PySCF (19 atoms): 222 s on 8 vCPUs (AMD EPYC)."]}